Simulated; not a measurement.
{"formula": "Sc2Zn", "space_group": "P6_3/mmc", "property": "relaxed structure and formation energy", "method": {"name": "r²SCAN", "program": "dft", "known_error": "On alloys and other crystals with few anions or none in our tests, it missed measured formation enthalpies by 0.05 eV per atom and volumes by 1.5% on average. Its competing phases and elements may have used any of our builds. Put on one zero, their energies agreed within 0.13 meV per atom in nine of ten, but about one magnetic run in fifty ended in another state."}, "notes": ["A learned potential took the relaxation's first steps, and DFT finished it. No distortion of lower symmetry was looked for, except any that an order of spins or orbitals brings, so the crystal may be unstable against one.", "The hull is built from a list of measured and predicted phases of these elements, in the same method. Most of those were relaxed by a learned potential and then loosely by DFT, which in a few left the potential's cell as it was.", "In our tests the cohesive energies of 22 transition metals missed by 0.4 eV per atom on average, and a compound carries its elements' errors in proportion.", "A label such as Sc1 counts that element's sites, in the structure's order.", "The formation energy is relative to hcp Sc (ferromagnetic in r²SCAN, unlike the real metal; the moments lower that metal by about 40 meV per Sc atom) and hcp Zn."], "caution": "Some of these results are doubtful; see the notes after them.", "values": {"formation_energy_eV_per_atom": -0.262, "energy_above_hull_meV_per_atom": 33, "cohesive_energy_eV_per_atom": 3.44, "band_gap_eV": 0.0, "states_at_fermi_level_per_eV_per_atom": 0.28, "unenhanced_sommerfeld_coefficient_mJ_per_K2_per_mol_of_atoms": 0.66, "density_g_per_cm3": 4.22, "volume_Å3_per_atom": 20.36, "magnetic_order": "none", "dimensions_of_bonding": 3, "is_polar": false, "nearest_neighbours_Å": {"Sc–Zn": 2.74, "Sc–Sc": 3.14}, "neighbours": {"Sc1": "8 Sc (2 at 3.14 and 6 at 3.15 Å) and 6 Zn at 3.15 Å", "Sc2": "5 Zn (3 at 2.74 and 2 at 3.14 Å) and 6 Sc at 3.15 Å", "Zn": "11 Sc (3 at 2.74, 2 at 3.14 and 6 at 3.15 Å)"}, "lowest_mixture_of_other_formulas": [{"formula": "ScZn", "space_group": "Pm-3m", "share_of_atoms": 0.667, "formation_energy_eV_per_atom": -0.407, "structure_is_from": "the Materials Project"}, {"formula": "Sc", "share_of_atoms": 0.333}], "energy_above_that_mixture_meV_per_atom": 9}, "structure": {"cell": {"a": 4.741, "c": 6.275}, "sites": [["Sc", "2a", 0, 0, 0], ["Sc", "2c", "1/3", "2/3", 0.25], ["Zn", "2d", "1/3", "2/3", 0.75]], "relaxed_in": "r²SCAN", "before_relaxation": {"source": "a calculated one from the Alexandria database", "space_group": "P6_3/mmc", "cell": {"a": 4.766, "c": 6.268}, "sites": [["Sc", "2a", 0, 0, 0], ["Sc", "2c", "1/3", "2/3", 0.25], ["Zn", "2d", "1/3", "2/3", 0.75]]}}, "notes_on_the_results": {"notes": ["The states at the Fermi level are averaged over about 0.1 eV. Its bands overlap so little that this average may be what gives it most of them, so they and the Sommerfeld coefficient are only rough.", "The crystal lies 33 meV per atom above another structure of this formula, one from OQMD in space group Pnma. That structure has a formation energy of −0.295 eV per atom and 20.4 Å³ per atom, and is listed with 12 atoms in its primitive cell. On its own mesh of k-points, that structure's gap is zero in r²SCAN.", "No lower state came from starting with parallel or opposed spins.", "It has no gap, as the valence and conduction bands overlap, by at least 0.20 eV."]}, "run_times": {"relaxation_and_ground_state": ["The learned potential PET-MAD, first guess at the structure, which DFT may not use (6 atoms): 12 s on 4 vCPUs (AMD EPYC).", "r²SCAN single point, 11 runs: from 9 s (6 atoms, 700 k-points, light settings) to 73 s (12 atoms, 324 k-points, spin-polarised, light settings) on 4 vCPUs (Intel Xeon), summing to 3.6 min.", "r²SCAN single point, 3 runs (12 atoms, spin-polarised, light settings): from 17 s (350 k-points) to 37 s (432 k-points) on 16 vCPUs (Intel Xeon), summing to 75 s.", "r²SCAN relaxation (6 atoms, 384 k-points, 5 steps): 17 s on 4 vCPUs (Intel Xeon).", "r²SCAN single point with band energies, 3 runs (6 atoms, 567 k-points): from 14 s (bands at 23 k-points) to 22 s (bands at 162 k-points) on 4 vCPUs (Intel Xeon), summing to 53 s.", "r²SCAN single point with band energies (6 atoms, 567 k-points, bands at 479 k-points): 9 s on 16 vCPUs (Intel Xeon).", "Together these used 42 vCPU-minutes."]}}